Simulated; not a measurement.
{"formula": "CaPd4Zn2In", "space_group": "R-3m", "property": "optical response and colour of a metal", "method": {"name": "r²SCAN", "program": "dft", "known_error": "In our tests on 21 metals, its reflectance near 633 nm missed the measured one by 4 percentage points in the median, but by 19 to 28 in copper, TiN and AuAl₂, and in an earlier test by 38 in VN."}, "notes": ["The spectrum is that of independent particles, without local fields or spin–orbit coupling. The free electrons' damping isn't calculated, but taken as 0.1 eV. The transitions between bands are smeared by 0.1 eV, and their lifetimes, which would smooth peaks and dips, are left out.", "A reflectance is a flat surface's at normal incidence, and the colour is that of its mirror reflection in daylight. They and ε are means over polarisations. The film is free-standing and has that mean ε, and the sunlight is AM1.5G. The sphere is far smaller than the wavelength, and a value for a range is a mean over photon energy.", "The lowest plasmon is taken as the first energy at which ε₁ rises through zero with an ε₂ under 2, or under 5 if that zero is sharp. The strongest peak of energy loss can lie far higher. Over 8 eV ε₁ often grazes zero, so the plasmon can be many eV wide, and another zero could have counted. Its energy hasn't been tested against measurement."], "values": {"unscreened_plasma_energy_of_free_electrons_eV": 6.16, "least_unscreened_plasma_energy_over_polarisations_eV": 5.38, "polarisation_of_plasmon_and_onset": "across c", "lowest_plasmon_eV": 11.17, "interband_onset_eV": null, "reflectance_percent": {"450 nm": 45, "550 nm": 47, "633 nm": 60, "650 nm": 62}, "permittivity_at_633_nm": {"ε1": -6.2, "ε2": 8.4}, "interband_ε2": {"0.5 eV": 52, "0.75 eV": 20, "1 eV": 15, "1.25 eV": 14, "1.5 eV": 9.6, "2 eV": 7.8, "3 eV": 7.9, "5 eV": 5.5}, "plasmonic_quality_−ε1/ε2_at_633_nm": 0.73, "colour_CIELAB": {"L*": 76, "a*": 7, "b*": 5, "C*": 9}, "sunlight_absorbed_by_an_opaque_piece_percent": 33, "daylight_through_a_10_nm_film_percent": 43, "width_of_hyperbolic_range_eV": 0.0, "absorption_of_a_small_sphere_in_water_um2_per_um3": {"400 to 700 nm": 29, "700 to 1350 nm": 5.0}, "mean_interband_ε2_from_800_to_2500_nm": 19}, "structure": {"cell": {"a": 4.527, "c": 22.292}, "sites": [["Ca", "3a", 0, 0, 0], ["Pd", "6c", 0, 0, 0.1289], ["Pd", "6c", 0, 0, 0.3813], ["Zn", "6c", 0, 0, 0.2519], ["In", "3b", 0, 0, 0.5]], "relaxed_in": "r²SCAN", "starting_structure": "a calculated one from the Alexandria database"}, "ground_state": {"method": "r²SCAN", "program": "dft", "energy_above_hull_meV_per_atom": 110, "magnetic_order": "none"}, "notes_on_the_results": {"notes": ["The free electrons' plasma energy is 6.16 eV (6.5 across c and 5.4 along c). The plasmon is given for light polarised across c, where the crystal conducts best. That polarisation's ε₁ first rises through zero at 3.21 eV, but with an ε₂ of 6.0 that is too damped to count as a plasmon. The lowest zero that is sharp, or has little loss, is the plasmon at 11.17 eV.", "Up to 8 eV, the mean ε₂ of the transitions between bands has a local peak of 8.2 at 3.8 eV. For light polarised across c, the ε₂ of the transitions between bands is already over 1 at 0.3 eV, the lowest energy that is looked at, so no onset is given. A clear window, in which it stays under 1 just above the plasmon, is looked for only where the plasmon lies under 5 eV.", "At 633 nm, depending on the polarisation, it reflects 63% across c and 56% along c, a contrast of 7 points.", "The absorption of a small sphere of it in water has no strong, clear peak between 0.5 and 5 eV, but rises to 68 μm² per μm³ by 5 eV. The sphere's plasmon needs ε₁ near −3.5 and a small ε₂.", "From 4.58 eV to 5.53 eV, ε₁ is negative for one polarisation and positive for another, and that is the widest of several such stretches. But to count as hyperbolic it has to be larger in size than ε₂ in both, and no such range is 0.05 eV wide. Within that stretch it comes nearest at 4.64 eV, where ε is −0.25 + 5.7i across c and 0.21 + 4.9i along c."]}, "run_times": {"this_property": ["r²SCAN single point with independent-particle optics (8 atoms, 500 k-points, 127 bands, k·p interpolation between the k-points): 2.0 min on 4 vCPUs (Intel Xeon)."]}}